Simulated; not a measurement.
{"formula": "Mg4Te3S", "space_group": "Pmn2_1", "property": "point defect", "of": {"defect": "interstitial H"}, "method": {"name": "HSE06 supercell at one k-point, with the atoms held where r²SCAN+rVV10 left them after a search in PBEsol, and corrected for its size", "program": "VASP 6.6.1, with our DFT code for the band gap and the permittivities, and pydefect 0.10.1 for the correction", "known_error": "Hydrogen's levels were 0.09 eV from measured ones on average in eight semiconductors, though in wide gaps it came out deep where a shallow state is also seen."}, "notes": ["Charges from +1 to −1 were calculated, in a supercell of 48 atoms whose images lie 10.5 Å apart. There, at one mean-value k-point, away from Γ, VASP relaxed eleven defect structures with PBEsol, and then, with r²SCAN+rVV10, the best at each charge that the defect held. A relaxation stops, often at its first step in the second functional, once it is predicted to gain under 4 meV more in the first or 8 meV in the second, and that gain is counted. One that runs out of steps may have up to 50 meV left. The size correction (after Kumagai and Oba) uses a static permittivity of 7.1 to 7.6 by axis.", "Only its likeliest places were calculated, so a lower one may have been missed. Only the nearest neighbours are listed, so longer bonds may be left out.", "The remaining notes are on the crystal's structure and ground state.", "The gap in r²SCAN+rVV10 is typically 20 to 30% too narrow, by our tests.", "With spin–orbit coupling a gap in r²SCAN+rVV10 is usually too narrow, so it needn't be nearer the real one than the gap without."], "caution": "Some of these results are doubtful; see the notes after them.", "values": {"host_band_gap_eV": 3.34, "stable_charges": [1, -1], "transition_levels": [{"charges": "+1/-1", "above_valence_band_eV": 1.48, "below_conduction_band_eV": 1.85}]}, "structure": {"cell": {"a": 8.837, "b": 7.648, "c": 7.172}, "sites": [["Mg", "2a", 0, 0.1335, 0], ["Mg", "2a", 0, 0.8259, 0.4546], ["Mg", "4b", 0.2308, 0.6783, 0.0009], ["Te", "2a", 0, 0.1581, 0.6114], ["Te", "4b", 0.2481, 0.3301, 0.1127], ["S", "2a", 0, 0.8285, 0.1112]], "relaxed_in": "r²SCAN+rVV10", "starting_structure": "a calculated one from the Alexandria database"}, "ground_state": {"method": "r²SCAN+rVV10", "program": "our DFT code", "energy_above_hull_meV_per_atom": 28, "magnetic_order": "none"}, "notes_on_the_results": {"notes": ["VASP then ran HSE06 on four of the defect's structures and on the perfect cell, with the atoms held. Those are the states that were stable in r²SCAN or might become so, and the hybrid hasn't tested any other charge. The valence-band top is the perfect cell's highest level, moved by r²SCAN's step from its k-point to the true top, and the gap of 3.3 eV is HSE06's by our DFT code. These values leave out spin–orbit coupling, which narrows the ground state's gap by 0.18 eV.", "As the Fermi level rises through the gap, the defect's charge goes from +1 to −1. (+1/−1) lies 1.48 eV above the valence-band top and 1.85 eV below the conduction-band bottom. It takes more than one electron at once (negative U), and there the charge 0 lies 0.60 eV higher.", "Counting from the valence-band top, the study from r²SCAN+rVV10's energies, in the same gap, has (+1/−1) at 1.43 eV.", "At a charge of +1, it has 1 Te at 1.74 Å. At a charge of −1, it has 3 Mg at 1.99 to 2.04 Å.", "HSE06 often makes so wide a gap too narrow, by a few tenths of an eV or, in the widest, by over 2 eV, so levels may lie further from one edge or both than is given, and one just inside the true gap may be missed.", "The remaining notes are on the crystal's structure and ground state.", "Learned potentials relaxed some other structures of this formula and put them higher, and DFT didn't calculate them, so one may still be lower."]}, "run_times": {"this_property": ["Our DFT code, r²SCAN single point, 2 runs (16 atoms): 15 s (24 k-points) and 38 s (96 k-points) on 4 vCPUs (AMD EPYC).", "Our DFT code, r²SCAN single point with band energies (16 atoms, 24 k-points, bands at 57 k-points): 16 s on 16 vCPUs (AMD EPYC).", "Our DFT code, r²SCAN single point with band energies, 2 runs (16 atoms): 25 s (24 k-points, bands at 11 k-points) and 28 s (54 k-points, bands at 4 k-points) on 4 vCPUs (AMD EPYC).", "Our DFT code, HSE06 single point with band energies (16 atoms, 3×3×3 k-mesh, bands at 3 k-points): 2.4 min on 16 vCPUs (AMD EPYC).", "Our DFT code, r²SCAN DFPT Γ-point phonons, permittivity and Born charges with their ground state (16 atoms, 24 k-points, further k-points of its own for the field's response): 1.7 min on 16 vCPUs (AMD EPYC).", "pydefect, finite-size charge corrections, 20 runs: 2 to 5 s each on 4 vCPUs (AMD EPYC), summing to 53 s.", "Its runs, timed or not, include those on the perfect crystal, and the semilocal search for the defect's structures."]}}